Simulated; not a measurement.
{"formula": "Hf2IrSi2", "space_group": "Immm", "property": "relaxed structure and formation energy", "method": {"name": "r²SCAN", "program": "dft", "known_error": "On alloys and other crystals with few anions or none in our tests, it missed measured formation enthalpies by 0.05 eV per atom and volumes by 1.5% on average. Its competing phases and elements may have used any of our builds. Put on one zero, their energies agreed within 0.13 meV per atom in nine of ten, but about one magnetic run in fifty ended in another state."}, "notes": ["A learned potential took the relaxation's first steps, and DFT finished it. No distortion of lower symmetry was looked for, except any that an order of spins or orbitals brings, so the crystal may be unstable against one.", "The values with spin–orbit coupling rest on a further run, with no atom moved. All the others leave it out.", "The hull is built from a list of measured and predicted phases of these elements, in the same method. Most of those were relaxed by a learned potential and then loosely by DFT, which in a few left the potential's cell as it was.", "In our tests the cohesive energies of 22 transition metals missed by 0.4 eV per atom on average, and a compound carries its elements' errors in proportion.", "The states at the Fermi level are averaged over about 0.1 eV.", "The formation energy is relative to hcp Hf, fcc Ir and diamond Si."], "structure": {"cell": {"a": 3.769, "b": 5.283, "c": 8.151}, "sites": [["Hf", "4i", 0, 0, 0.2931], ["Ir", "2b", 0, 0.5, 0.5], ["Si", "4g", 0, 0.2763, 0]], "relaxed_in": "r²SCAN", "before_relaxation": {"source": "a calculated one from the Alexandria database", "space_group": "Immm", "cell": {"a": 3.788, "b": 5.319, "c": 8.168}, "sites": [["Hf", "4i", 0, 0, 0.2929], ["Ir", "2b", 0, 0.5, 0.5], ["Si", "4g", 0, 0.2775, 0]]}}, "values": {"formation_energy_eV_per_atom": -0.996, "energy_above_hull_meV_per_atom": 45, "cohesive_energy_eV_per_atom": 6.83, "band_gap_eV": 0.0, "states_at_fermi_level_per_eV_per_atom": 0.52, "unenhanced_sommerfeld_coefficient_mJ_per_K2_per_mol_of_atoms": 1.22, "density_g_per_cm3": 12.39, "volume_Å3_per_atom": 16.23, "magnetic_order": "none", "formation_energy_with_spin_orbit_eV_per_atom": -0.996, "band_gap_with_spin_orbit_eV": 0.0, "states_at_fermi_level_with_spin_orbit_per_eV_per_atom": 0.5, "dimensions_of_bonding": 3, "is_polar": false, "nearest_neighbours_Å": {"Si–Si": 2.36, "Ir–Si": 2.38, "Hf–Si": 2.79}, "neighbours": {"Hf": "6 Si (4 at 2.79 and 2 at 2.80 Å), 4 Ir (2 at 3.04 and 2 at 3.13 Å) and 7 Hf (4 at 3.32, 1 at 3.37 and 2 at 3.77 Å)", "Ir": "4 Si at 2.38 Å and 8 Hf (4 at 3.04 and 4 at 3.13 Å) [icosahedron]", "Si": "1 Si at 2.36 Å, 2 Ir at 2.38 Å and 6 Hf (4 at 2.79 and 2 at 2.80 Å)"}, "shortest_distances_of_other_pairs_Å": {"Ir–Ir": 3.77}, "lowest_mixture_of_other_formulas": [{"formula": "HfIrSi", "space_group": "Pnma", "share_of_atoms": 0.6, "formation_energy_eV_per_atom": -1.16, "structure_is_by_analogy": true}, {"formula": "HfSi", "space_group": "Pnma", "share_of_atoms": 0.4, "formation_energy_eV_per_atom": -0.857, "structure_is_from": "the Materials Project"}], "energy_above_that_mixture_meV_per_atom": 42}, "notes_on_the_results": {"notes": ["The crystal lies 45 meV per atom above another structure of this formula, one from Alexandria in space group P4/mbm. That structure has a formation energy of −1.042 eV per atom and 16.1 Å³ per atom, and is listed with 10 atoms in its primitive cell. On its own mesh of k-points, that structure's gap is zero in r²SCAN.", "No lower state came from starting with parallel or opposed spins."]}, "run_times": {"relaxation_and_ground_state": ["The learned potential PET-MAD, first guess at the structure, which DFT may not use (5 atoms): 8 s on 4 vCPUs (AMD EPYC).", "r²SCAN single point, 8 runs: from 6 s (5 atoms, 576 k-points, light settings) to 21 s (5 atoms, 1,080 k-points) on 4 vCPUs, summing to 94 s.", "r²SCAN single point, 3 runs (10 atoms, 288 k-points, spin-polarised, light settings): 12 to 34 s each on 16 vCPUs (Intel Xeon), summing to 62 s.", "r²SCAN relaxation (5 atoms, 576 k-points, 5 steps): 11 s on 4 vCPUs (AMD EPYC).", "r²SCAN relaxation (5 atoms, 1,080 k-points, 4 steps): 11 s on 16 vCPUs (Intel Xeon).", "r²SCAN single point with band energies (5 atoms, 576 k-points, bands at 408 k-points): 12 s on 4 vCPUs (AMD EPYC).", "r²SCAN single point with density of states (5 atoms, 324 k-points, 2,592-point k-mesh for the density of states): 14 s on 4 vCPUs (Intel Xeon).", "r²SCAN+SOC single point with density of states (5 atoms, 324 k-points, 2,592-point k-mesh for the density of states): 23 s on 16 vCPUs (Intel Xeon).", "Together these used 35 vCPU-minutes."]}}